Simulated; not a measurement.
{"formula": "Se", "space_group": "P3_121", "property": "dielectric response", "method": {"name": "r²SCAN perturbation theory for the field, and r²SCAN+rVV10 finite displacements for the vibrations, at 0 K", "program": "dft", "known_error": "In our tests against measurements, in r²SCAN, electronic permittivities of main-group and closed-shell compounds were typically 4% too high (65 crystals), and static ones under 20 were 4% off (85, mostly measured at room temperature)."}, "notes": ["In our tests on crystals that have gaps under 1.5 eV and no Pb or Bi, the electronic permittivity was up to 40% off.", "The indices and the reflectance, at normal incidence, hold well below the gap and above the vibrations, and the polarisability is by Clausius and Mossotti's relation. A single permittivity is a mean over directions, and the single index and the reflectance follow from the mean electronic permittivity. The principal indices are listed lowest first, and the birefringence is their spread.", "Tensors have x along a and y in the plane of a and b, and a Born tensor is that of the atom at its site's listed position, with a row for each direction of the field.", "The listed frequencies are harmonic, at Γ and transverse, with each degenerate set given once. Stability away from Γ wasn't calculated.", "The static permittivity is for a cell that keeps its shape, so it leaves out any part from a piezoelectric strain."], "caution": "The crystal's structure or ground state is in some doubt; see the notes after the results.", "values": {"static_permittivity": 11.8, "electronic_permittivity": 10.7, "ionic_permittivity": 1.13, "refractive_index": 3.27, "principal_refractive_indices": [2.989, 2.989, 3.765], "birefringence": 0.775, "reflectance_below_the_gap": 0.282, "electronic_polarisability_Å3_per_formula_unit": 4.9, "static_permittivity_tensor": [[9.92, 0, 0], [0, 9.92, 0], [0, 0, 15.6]], "electronic_permittivity_tensor": [[8.94, 0, 0], [0, 8.94, 0], [0, 0, 14.2]], "born_charges_e": [{"site": "Se", "mean": 0.0, "tensor": [[0.87, 0, 0], [0, -0.87, 0.47], [0, 0.86, 0]]}], "infrared_active_frequencies_cm-1": [109, 144, 222], "permittivity_that_each_adds": [0.48, 0.65, 0.0], "other_optical_frequencies_cm-1": [231], "highest_polar_longitudinal_frequency_cm-1": 222}, "measured": ["Measured: electronic permittivity 10.6 (along c, crystalline, infrared).", "Measured: electronic permittivity 8 (in the basal plane, 298 K, crystalline).", "Measured: electronic permittivity 13.3 (along c, 298 K, crystalline).", "Measured: highest zone-centre phonon 237 cm⁻¹ (Raman-active A1 mode).", "Measured: highest zone-centre phonon 233 cm⁻¹ (trigonal, vibrational spectroscopy).", "Measured: refractive index 3 (at 589 nm, in the basal plane, 298 K).", "Measured: refractive index 3 (trigonal, single crystal, at 589 nm, in the basal plane).", "Measured: refractive index 2.9 (hexagonal, at 4000 nm, in the basal plane).", "Measured: size of the birefringence 1.04 (trigonal).", "Measured: static permittivity 8.5 (trigonal)."], "structure": {"cell": {"a": 4.299, "c": 5.036}, "sites": [["Se", "3a", 0.2282, 0, "1/3"]], "relaxed_in": "r²SCAN+rVV10", "starting_structure": "a measured one from the Crystallography Open Database"}, "ground_state": {"method": "r²SCAN+rVV10", "program": "dft", "energy_above_hull_meV_per_atom": 0, "magnetic_order": "none"}, "notes_on_the_results": {"notes": ["Of the 1.13 that the ions add to the mean permittivity, 0.65 comes from the vibration at 144 cm⁻¹ (kinetic energy 100% Se) and 0.48 from that at 109 cm⁻¹ (100% Se). The polar vibrations' mean frequency, weighted by what each adds and taken over inverse squares, is 126 cm⁻¹.", "The remaining notes are on the crystal's structure and ground state.", "At its size, the gap in r²SCAN+rVV10 is typically 20 to 40% too narrow, by our tests, and can be under half the real one."]}, "run_times": {"this_property": ["r²SCAN+rVV10 finite-difference Γ-point phonons with their ground state (3 atoms, 288 k-points): 37 s on 16 vCPUs (Intel Xeon).", "r²SCAN DFPT permittivity and Born charges with their ground state (3 atoms, 288 k-points, 1,120-point k-mesh for the field's response in a reduced basis): 3.6 min on 4 vCPUs (Intel Xeon).", "Together these used 24 vCPU-minutes."]}}